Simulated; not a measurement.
{"formula": "RbNiCl3", "space_group": "P6_3/mmc", "property": "infrared spectrum", "method": {"name": "r²SCAN+U (U = 2.4 eV on Ni), from the harmonic vibrations at Γ and the Born charges, with those charges from Berry phases, and with the electronic permittivity in HSE06", "program": "dft", "known_error": "In our tests of r²SCAN on 200 measured infrared and Raman lines of 41 crystals, half of the frequencies were within 1.6% and nine in ten within 7%, soft ones worst, but no intensity was compared with a measurement; none of those tests was on a magnet."}, "notes": ["In our tests HSE06's electronic permittivity was 5% below the measured one in MnO, and 7 to 25% below PBEsol+U's in four oxides.", "By symmetry, the optical modes are A1g + E1g + 3E2g, seen in Raman spectra alone; 2A2u + 3E1u, seen in infrared spectra alone; and A2g + 2B1g + B1u + 2B2u + 2E2u, seen in neither.", "Only a few kinds of bond are examined in naming a mode's motion, so it may also stretch others.", "The magnetic order has less symmetry than the atoms, and the modes are averaged over its domains, so any splitting that it causes is left out.", "The lines are at their harmonic, transverse frequencies. Stability away from Γ wasn't calculated. Intensities are areas, averaged over directions and for a mole of the formula as it's written. A relative one has the largest as 100, and is null where symmetry forbids the line. Brackets give the direction of the field that is absorbed. Only the main shares of the kinetic energy are given.", "The remaining notes are on the crystal's structure and ground state.", "In our tests on five chlorides and bromides, the gap in r²SCAN with a U was up to 1.5 eV too narrow.", "r²SCAN+U can choose the wrong magnetic order, or give one to a crystal that really has none."], "caution": "Some of these results are doubtful; see the notes after them.", "values": {"infrared_active_lines": 5, "strongest_line_cm-1": 194, "its_intensity_km_per_mol": 214, "total_intensity_km_per_mol": 509, "highest_polar_longitudinal_frequency_cm-1": 281, "lines": [{"frequency_cm-1": 41, "symmetry": "A2u (∥ c)", "relative_intensity": 12, "raman_active": false, "kinetic_energy": "Rb 66%, Cl 22%"}, {"frequency_cm-1": 43, "symmetry": "B1g", "relative_intensity": null, "raman_active": false, "kinetic_energy": "Rb 100%"}, {"frequency_cm-1": 54, "symmetry": "A2g", "relative_intensity": null, "raman_active": false, "kinetic_energy": "Cl 100%"}, {"frequency_cm-1": 59, "symmetry": "E2g", "relative_intensity": null, "raman_active": true, "kinetic_energy": "Rb 97%"}, {"frequency_cm-1": 68, "symmetry": "E1u (⊥ c)", "relative_intensity": 32, "raman_active": false, "kinetic_energy": "Rb 65%, Cl 22%"}, {"frequency_cm-1": 124, "symmetry": "B1u", "relative_intensity": null, "raman_active": false, "kinetic_energy": "Cl 100%"}, {"frequency_cm-1": 132, "symmetry": "E1g", "relative_intensity": null, "raman_active": true, "kinetic_energy": "Cl 100%"}, {"frequency_cm-1": 134, "symmetry": "E2u", "relative_intensity": null, "raman_active": false, "kinetic_energy": "Ni 77%, Cl 23%"}, {"frequency_cm-1": 137, "symmetry": "E2g", "relative_intensity": null, "raman_active": true, "kinetic_energy": "Cl 97%"}, {"frequency_cm-1": 174, "symmetry": "E1u (⊥ c)", "relative_intensity": 8, "raman_active": false, "kinetic_energy": "Cl 86%"}, {"frequency_cm-1": 188, "symmetry": "B2u", "relative_intensity": null, "raman_active": false, "kinetic_energy": "Ni 55%, Cl 45%"}, {"frequency_cm-1": 194, "symmetry": "A2u (∥ c)", "relative_intensity": 100, "raman_active": false, "kinetic_energy": "Ni 64%, Cl 36%", "motion": "stretches Ni–Cl"}, {"frequency_cm-1": 195, "symmetry": "E2g", "relative_intensity": null, "raman_active": true, "kinetic_energy": "Cl 100%", "motion": "stretches Ni–Cl"}, {"frequency_cm-1": 199, "symmetry": "E2u", "relative_intensity": null, "raman_active": false, "kinetic_energy": "Cl 77%, Ni 23%", "motion": "stretches Ni–Cl"}, {"frequency_cm-1": 232, "symmetry": "B1g", "relative_intensity": null, "raman_active": false, "kinetic_energy": "Cl 100%"}, {"frequency_cm-1": 253, "symmetry": "E1u (⊥ c)", "relative_intensity": 87, "raman_active": false, "kinetic_energy": "Ni 51%, Cl 49%", "motion": "stretches Ni–Cl"}, {"frequency_cm-1": 273, "symmetry": "A1g", "relative_intensity": null, "raman_active": true, "kinetic_energy": "Cl 100%", "motion": "stretches Ni–Cl"}, {"frequency_cm-1": 286, "symmetry": "B2u", "relative_intensity": null, "raman_active": false, "kinetic_energy": "Cl 55%, Ni 45%", "motion": "stretches Ni–Cl"}]}, "structure": {"cell": {"a": 6.997, "c": 5.928}, "sites": [["Rb", "2c", "1/3", "2/3", 0.25], ["Ni", "2a", 0, 0, 0], ["Cl", "6h", 0.8425, 0.685, 0.25]], "relaxed_in": "r²SCAN+U (U = 2.4 eV on Ni)", "starting_structure": "a measured one from the Crystallography Open Database"}, "ground_state": {"method": "r²SCAN+U", "program": "dft", "energy_above_hull_meV_per_atom": 0, "magnetic_order": "antiferromagnetic"}, "notes_on_the_results": {"notes": ["The second strongest line, at 253 cm⁻¹, is 87% as strong as the strongest, so a small error could make them change places.", "The Born charges, as means over directions and each element's atoms, are 1.32 for Rb, 1.77 for Ni and −1.03 for Cl. A line's dipole needn't follow from the mean Born charges, since their principal values run from 1.43 to 2.43 for Ni and from −1.23 to −0.63 for Cl."]}, "run_times": {"this_property": ["r²SCAN+U finite-difference Γ-point phonons with their ground state (20 atoms, 24 k-points, spin-polarised): 2.1 min on 16 vCPUs (AMD EPYC).", "r²SCAN+U single point with Berry-phase polarisation (20 atoms, 32 k-points, spin-polarised): 32 s on 4 vCPUs (AMD EPYC).", "r²SCAN+U single point with Berry-phase polarisation, 12 runs (20 atoms, 32 k-points, spin-polarised): 16 to 24 s each on 16 vCPUs (AMD EPYC), summing to 3.8 min.", "HSE06 single point (20 atoms, 8 k-points, spin-polarised): 26 s on 16 vCPUs (AMD EPYC).", "HSE06 DFPT permittivity and Born charges with their ground state (20 atoms, 8 k-points, further k-points of its own for the field's response, spin-polarised): 2.6 min on 32 vCPUs (AMD EPYC).", "Together these used 3.1 vCPU-hours."]}}